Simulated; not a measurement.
{"material": "amorphous SiO₂/largely crystalline HfO₂ with an oxide layer of 75% Ti and 25% Ga", "family": "dipole layers between amorphous silica and largely crystalline hafnia", "design": {"dopant": "Ga", "codopant": "Ti", "share": 75}, "added_cations_1e14_per_cm2": {"Ga": 1.81, "Ti": 5.44}, "method": "Learned potentials made this structure. NEP89 quenched the two films, and PET-MAD relaxed them, and then, with every mass set to 25 u, melted the middle of the stack at 5000 K, held it at 3200 K for 4.5 ps, cooled it to 1400 K in 9 ps and then to 100 K, and relaxed it. r²SCAN at 500 eV (PAW, Γ point, dipole correction) then relaxed it for up to 12 steps, towards 0.12 eV/Å. Atoms tagged 0 stayed where the potentials put them, and those tagged 2 moved as one body. The undoped stacks' and crystalline oxides' values were calculated beforehand in the DFT code, with the same PAW files. A threshold shift is the vacuum step of a blank, which is the same stack with a layer of HfO₂, less this stack's.", "check_against_measurements": "This method missed its check: for six elements, differences between mean shifts were 0.32 V off, where 0.25 was allowed and predicting no change gives 0.44. That supports a large change's direction, and not its size. The other quantities are unchecked. No measured shift was compared for Ga. Measured with Ti alone, in other stacks: about +0.25 V for 1 nm of its oxide (Maeng et al., Applied Physics Letters 96, 082905, 2010).", "limits": "There is no silicon channel, gate metal or fixed charge, and the layer was put at the interface by hand. The potentials have no explicit long-range electrostatics. PET-MAD's energies favour large dipoles more than r²SCAN's do, so it probably exaggerates differences between layers. The slab's free faces can set its gap. The melt's height is fixed by an assumed volume for each oxide, which the added thickness mostly repeats.", "note": "This is one small glass. Its step scatters from glass to glass by 0.6 to 1.2 V, depending on the layer, so only the mean of many is a prediction. A state's shares are as the DFT code divides it among the atoms, and another division would give other shares.", "zero_of_the_shifts": "The blank only adds HfO₂ to HfO₂, which should shift nothing, yet its vacuum step lies 0.26 ± 0.05 V from that of the stack with no layer, for an unknown cause. So the zero of these shifts is unsure by about that much, and those from the blank were mostly more negative than the measured ones.", "threshold_shift_of_all_cells_V": {"mean": 0.003, "standard_error": 0.065, "cells": 126, "mean_from_the_stack_with_no_layer": 0.259}, "r2SCAN": {"vacuum_step_hafnia_less_silica_eV": -1.271, "slab_gap_eV": 3.148, "highest_filled_state_shares": {"O": 0.95, "Si": 0.0, "Hf": 0.04, "Ga": 0.0, "Ti": 0.0}, "lowest_empty_state_shares": {"O": 0.2, "Si": 0.0, "Hf": 0.06, "Ga": 0.0, "Ti": 0.74}, "threshold_shift_V": -0.081, "largest_force_left_eV_per_angstrom": 0.092, "dopants": {"Ga": {"effective_coordination_number": 3.95, "oxygen_bond_angstrom": 1.857, "share_of_its_oxygens_on_Si": 0.12, "share_of_its_oxygens_on_Hf": 0.62}, "Ti": {"effective_coordination_number": 4.54, "oxygen_bond_angstrom": 1.891, "share_of_its_oxygens_on_Si": 0.19, "share_of_its_oxygens_on_Hf": 0.74}}, "Si_O_Si_bridges": 42, "oxygens_on_one_Si": 12, "O_O_bonds": 0}, "structure_from_the_learned_potentials": {"cell_angstrom": [10.5, 10.5, 28.0], "elements": "O O O O Si O O Si O Si O Si O O O O O Si Si O O Si Si Si O Si O O O Si O O O Si Si O O O Si O Si O O Si O Si O O Si O O O O O Si O O O O O O Si O Si Si O O O Si O O Si O O Hf O O O O O Hf O Hf Hf O O O Hf Hf O Hf Hf O O Hf Hf O O O O O O O O O Hf O O Hf Hf O O O O O O O Hf O O O Hf Hf Hf O Hf Hf O O O Hf O O O Hf O O O Hf O Hf O Hf O O Ga Ti O O O O O O O O Ga Ti Ti O O O O O Ti Ti O Ti", "tags": "11101010110011101010101001111111010100000111000000000001100111001111000111221212221211212222211111112212122121221211212111211122221221122111212211111111111111111111111", "positions_angstrom": [[1.775, 5.702, 14.378], [7.629, 8.246, 9.521], [9.586, 1.634, 11.912], [5.884, 2.443, 5.316], [0.549, 1.287, 11.308], [0.564, 1.267, 5.231], [7.1, 1.457, 12.698], [8.22, 1.629, 8.116], [9.54, 3.967, 9.331], [10.189, 5.42, 9.718], [4.979, 0.571, 7.082], [3.121, 4.092, 7.499], [6.718, 9.43, 11.665], [0.974, 6.035, 8.896], [0.861, 10.218, 11.572], [8.508, 2.124, 5.077], [9.2, 8.719, 11.69], [9.2, 8.319, 5.693], [1.434, 7.644, 8.773], [8.0, 7.351, 5.087], [5.629, 1.068, 9.552], [5.835, 0.018, 8.335], [7.725, 8.243, 11.169], [1.862, 1.843, 8.593], [3.276, 1.653, 5.447], [4.393, 7.755, 8.889], [8.106, 2.029, 9.644], [3.518, 4.774, 8.937], [1.054, 7.81, 12.598], [0.8, 6.933, 13.975], [7.95, 3.714, 11.484], [8.907, 6.224, 9.229], [7.012, 6.582, 7.364], [7.989, 3.641, 9.841], [3.934, 6.487, 5.986], [2.883, 7.956, 9.435], [9.583, 1.3, 7.313], [5.411, 6.386, 5.292], [4.66, 1.943, 6.266], [0.157, 7.94, 5.044], [6.974, 6.236, 5.763], [0.444, 8.318, 9.867], [3.165, 1.764, 9.633], [8.364, 2.468, 12.552], [1.915, 0.639, 7.502], [9.534, 1.0, 5.71], [1.792, 3.168, 7.631], [2.84, 7.321, 5.127], [8.152, 7.243, 8.325], [7.395, 0.229, 7.928], [2.162, 9.77, 5.241], [4.149, 7.168, 7.428], [7.429, 4.682, 5.445], [3.195, 5.057, 6.211], [1.643, 8.293, 5.624], [0.626, 9.681, 17.176], [5.209, 6.74, 9.82], [9.048, 9.944, 5.442], [7.467, 2.858, 7.358], [6.62, 4.407, 9.477], [4.902, 3.112, 11.199], [6.103, 0.144, 12.546], [4.41, 3.12, 7.355], [1.981, 0.748, 5.856], [4.515, 1.645, 10.556], [0.677, 1.663, 9.716], [5.229, 9.112, 8.739], [4.676, 0.656, 11.869], [7.337, 3.072, 5.75], [9.196, 7.953, 7.296], [1.437, 8.235, 7.221], [0.289, 8.714, 11.446], [0.286, 0.86, 18.912], [0.56, 8.743, 19.31], [2.278, 0.639, 22.528], [0.526, 7.038, 22.952], [4.054, 8.68, 19.264], [2.282, 9.886, 20.944], [7.31, 0.865, 19.048], [5.779, 9.893, 20.94], [9.277, 0.641, 22.526], [5.779, 7.366, 21.141], [9.211, 9.932, 18.753], [5.778, 0.643, 22.524], [7.679, 5.906, 18.509], [9.212, 3.113, 17.378], [5.778, 2.116, 21.134], [2.055, 1.843, 14.149], [7.529, 8.48, 21.424], [7.529, 4.598, 22.897], [5.778, 5.893, 22.529], [0.53, 3.226, 21.426], [4.03, 4.597, 22.901], [0.677, 3.618, 19.244], [4.758, 9.686, 15.619], [0.117, 1.618, 16.898], [8.788, 0.692, 17.116], [4.041, 3.525, 19.276], [5.782, 8.693, 17.33], [2.395, 6.762, 17.533], [0.528, 4.596, 22.897], [9.279, 7.361, 21.131], [7.624, 3.496, 19.292], [7.532, 7.04, 22.951], [9.064, 8.201, 17.497], [7.529, 3.23, 21.423], [2.278, 7.359, 21.138], [5.776, 5.016, 14.052], [4.027, 8.478, 21.428], [9.53, 4.681, 18.74], [7.529, 9.848, 22.899], [0.527, 9.845, 22.895], [0.45, 6.165, 19.19], [2.278, 2.109, 21.136], [0.58, 0.557, 15.061], [7.419, 8.8, 19.268], [4.026, 7.039, 22.956], [5.839, 4.801, 18.78], [9.28, 2.112, 21.136], [0.904, 2.973, 15.41], [2.718, 4.084, 17.135], [2.288, 5.064, 18.895], [4.028, 3.229, 21.426], [8.732, 5.406, 12.698], [5.467, 6.087, 17.179], [2.079, 10.272, 18.771], [2.278, 5.889, 22.529], [5.778, 4.644, 20.942], [4.028, 1.789, 22.952], [4.03, 9.847, 22.901], [3.96, 2.265, 17.683], [7.527, 1.79, 22.949], [9.276, 9.889, 20.941], [7.361, 7.07, 15.728], [5.648, 10.1, 18.846], [9.279, 4.638, 20.94], [0.528, 1.787, 22.955], [4.141, 6.064, 19.154], [0.448, 7.424, 17.566], [5.263, 0.709, 16.979], [9.278, 5.892, 22.523], [3.562, 3.131, 14.065], [0.529, 8.475, 21.423], [2.281, 4.638, 20.945], [8.709, 3.528, 13.712], [1.4, 4.683, 15.855], [4.633, 4.107, 12.951], [1.606, 2.047, 12.271], [7.519, 6.787, 11.883], [10.202, 5.47, 11.339], [0.956, 7.978, 15.276], [5.818, 10.114, 14.04], [3.07, 9.28, 17.023], [2.2, 1.334, 17.252], [4.42, 7.688, 15.419], [5.708, 6.374, 15.256], [4.902, 4.969, 10.104], [1.643, 9.652, 15.655], [0.016, 5.496, 16.882], [5.936, 3.188, 17.45], [9.775, 6.417, 13.973], [4.129, 5.354, 11.822], [3.91, 0.818, 19.124], [4.105, 7.427, 17.761], [7.352, 7.45, 17.46], [3.087, 0.087, 14.725], [7.579, 2.206, 17.849]]}, "structure_after_r2SCAN": {"cell_angstrom": [10.5, 10.5, 28.0], "elements": "O O O O Si O O Si O Si O Si O O O O O Si Si O O Si Si Si O Si O O O Si O O O Si Si O O O Si O Si O O Si O Si O O Si O O O O O Si O O O O O O Si O Si Si O O O Si O O Si O O Hf O O O O O Hf O Hf Hf O O O Hf Hf O Hf Hf O O Hf Hf O O O O O O O O O Hf O O Hf Hf O O O O O O O Hf O O O Hf Hf Hf O Hf Hf O O O Hf O O O Hf O O O Hf O Hf O Hf O O Ga Ti O O O O O O O O Ga Ti Ti O O O O O Ti Ti O Ti", "tags": "11101010110011101010101001111111010100000111000000000001100111001111000111221212221211212222211111112212122121221211212111211122221221122111212211111111111111111111111", "positions_angstrom": [[1.896, 5.905, 13.983], [7.602, 8.323, 9.415], [9.67, 1.853, 11.901], [5.884, 2.443, 5.316], [0.593, 1.462, 11.258], [0.564, 1.267, 5.231], [7.126, 1.644, 12.539], [8.22, 1.629, 8.116], [9.561, 4.046, 9.308], [10.168, 5.487, 9.802], [4.979, 0.571, 7.082], [3.121, 4.092, 7.499], [6.732, 9.634, 11.404], [0.943, 6.136, 8.997], [0.886, 10.4, 11.547], [8.508, 2.124, 5.077], [9.194, 8.952, 11.539], [9.2, 8.319, 5.693], [1.419, 7.713, 8.772], [8.0, 7.351, 5.087], [5.647, 1.123, 9.504], [5.835, 0.018, 8.335], [7.738, 8.406, 11.046], [1.862, 1.843, 8.593], [3.276, 1.653, 5.447], [4.366, 7.78, 8.883], [8.131, 2.09, 9.636], [3.504, 4.81, 8.918], [1.064, 7.938, 12.3], [0.848, 7.086, 13.67], [7.93, 3.864, 11.438], [8.884, 6.3, 9.322], [7.012, 6.582, 7.364], [8.016, 3.71, 9.796], [3.934, 6.487, 5.986], [2.87, 7.976, 9.449], [9.583, 1.3, 7.313], [5.411, 6.386, 5.292], [4.66, 1.943, 6.266], [0.157, 7.94, 5.044], [6.974, 6.236, 5.763], [0.431, 8.578, 9.707], [3.162, 1.78, 9.612], [8.406, 2.638, 12.496], [1.915, 0.639, 7.502], [9.534, 1.0, 5.71], [1.792, 3.168, 7.631], [2.84, 7.321, 5.127], [8.152, 7.243, 8.325], [7.395, 0.229, 7.928], [2.162, 9.77, 5.241], [4.149, 7.168, 7.428], [7.429, 4.682, 5.445], [3.195, 5.057, 6.211], [1.643, 8.293, 5.624], [0.748, 9.998, 16.718], [5.225, 6.787, 9.799], [9.048, 9.944, 5.442], [7.467, 2.858, 7.358], [6.647, 4.461, 9.376], [4.973, 3.187, 11.058], [6.191, 0.302, 12.359], [4.41, 3.12, 7.355], [1.981, 0.748, 5.856], [4.533, 1.716, 10.481], [0.644, 1.736, 9.656], [5.173, 9.15, 8.752], [4.698, 0.784, 11.822], [7.337, 3.072, 5.75], [9.196, 7.953, 7.296], [1.437, 8.235, 7.221], [0.274, 8.933, 11.279], [0.488, 1.163, 18.448], [0.773, 9.045, 18.839], [2.47, 0.958, 22.058], [0.717, 7.356, 22.482], [4.222, 8.997, 18.812], [2.473, 10.204, 20.474], [7.484, 1.172, 18.594], [5.97, 10.212, 20.47], [9.469, 0.959, 22.056], [5.97, 7.684, 20.671], [9.416, 10.23, 18.286], [5.97, 0.961, 22.054], [7.862, 6.205, 18.048], [9.395, 3.379, 16.953], [5.97, 2.434, 20.664], [2.3, 2.077, 13.891], [7.721, 8.798, 20.954], [7.72, 4.916, 22.427], [5.969, 6.211, 22.059], [0.721, 3.544, 20.956], [4.221, 4.915, 22.431], [0.863, 3.91, 18.784], [4.863, 9.875, 15.28], [0.281, 1.882, 16.452], [8.957, 0.962, 16.658], [4.242, 3.826, 18.801], [5.927, 8.927, 16.93], [2.565, 6.996, 17.096], [0.72, 4.914, 22.427], [9.47, 7.68, 20.661], [7.787, 3.806, 18.822], [7.723, 7.358, 22.481], [9.263, 8.477, 17.063], [7.721, 3.548, 20.953], [2.47, 7.677, 20.668], [6.258, 5.233, 13.72], [4.219, 8.796, 20.958], [9.708, 4.972, 18.284], [7.72, 10.166, 22.429], [0.718, 10.163, 22.425], [0.622, 6.459, 18.762], [2.47, 2.427, 20.666], [0.754, 0.82, 14.611], [7.61, 9.114, 18.788], [4.218, 7.357, 22.486], [6.018, 5.062, 18.319], [9.471, 2.43, 20.666], [1.059, 3.234, 15.007], [2.897, 4.346, 16.705], [2.45, 5.342, 18.449], [4.219, 3.547, 20.956], [8.589, 5.573, 12.762], [5.615, 6.299, 16.732], [2.283, 10.565, 18.306], [2.469, 6.207, 22.059], [5.969, 4.962, 20.472], [4.219, 2.107, 22.482], [4.221, 10.165, 22.431], [4.142, 2.555, 17.205], [7.719, 2.108, 22.48], [9.467, 10.207, 20.471], [7.512, 7.395, 15.298], [5.826, 10.395, 18.396], [9.471, 4.957, 20.47], [0.72, 2.105, 22.485], [4.323, 6.364, 18.734], [0.638, 7.706, 17.142], [5.407, 0.945, 16.544], [9.47, 6.21, 22.053], [3.903, 3.299, 13.972], [0.721, 8.793, 20.953], [2.472, 4.956, 20.475], [8.693, 3.648, 13.698], [1.564, 4.926, 15.473], [4.986, 4.175, 12.803], [1.748, 2.273, 12.054], [7.52, 7.006, 11.835], [10.127, 5.515, 11.406], [1.076, 8.178, 14.925], [6.075, 10.2, 13.831], [3.162, 9.498, 16.613], [2.402, 1.597, 16.712], [4.538, 7.874, 15.042], [5.885, 6.638, 14.858], [4.953, 5.011, 10.002], [1.754, 9.884, 15.206], [0.192, 5.749, 16.482], [6.116, 3.448, 16.981], [9.826, 6.595, 13.836], [4.303, 5.4, 11.795], [4.077, 1.136, 18.666], [4.265, 7.66, 17.347], [7.557, 7.755, 17.038], [3.239, 0.251, 14.316], [7.76, 2.491, 17.386]]}, "run_times": ["melt and quench of 2 cells with the learned potential PET-MAD, 64 runs (167 atoms): 2,525 to 5,817 s each on 4 vCPUs (AMD EPYC, Intel Xeon).", "r²SCAN relaxation, 128 runs (167 atoms): 104 to 1,191 s each on 16 vCPUs (AMD EPYC, Intel Xeon).", "HSE06 single point, 4 runs (167 atoms): 773 to 1,158 s each on 16 vCPUs (Intel Xeon)."]}